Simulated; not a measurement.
{"formula": "Sc3IrCu2Al3", "space_group": "P-62m", "property": "plasma frequency and Fermi velocity", "method": {"name": "r²SCAN", "program": "The DFT code and BoltzTraP2 26.3.1", "known_error": "In our tests on 28 metals, its plasma frequencies missed the measured ones by 13% in the median and were mostly too high, most of all in the magnets Fe and FeSn, at 1.7 and 2.6 times the measured."}, "notes": ["BoltzTraP2 interpolated the bands from 1840 irreducible k-points. The sums over the Fermi surface are at 300 K, without spin–orbit coupling. The plasma frequency is Drude's, unscreened. All electrons are taken to have one mean free path λ, which isn't calculated. Correlations that make electrons heavier are left out."], "structure": {"cell": {"a": 6.567, "c": 4.091}, "sites": [["Sc", "3f", 0.4161, 0, 0], ["Ir", "1a", 0, 0, 0], ["Cu", "2d", "1/3", "2/3", 0.5], ["Al", "3g", 0.7579, 0, 0.5]], "relaxed_in": "r²SCAN", "starting_structure": "a calculated one from the Open Quantum Materials Database"}, "values": {"plasma_frequency_eV": 3.67, "rms_fermi_velocity_1e5_m_per_s": 3.38, "resistivity_times_mean_free_path_1e-16_ohm_m2": 13.3, "lowest_plasma_frequency_eV": 3.16, "highest_plasma_frequency_eV": 4.52, "resistivity_times_mean_free_path_along_best_axis_1e-16_ohm_m2": 8.22, "resistivity_times_mean_free_path_along_worst_axis_1e-16_ohm_m2": 19.2}, "ground_state": {"method": "r²SCAN", "program": "dft", "energy_above_hull_meV_per_atom": 56, "magnetic_order": "none"}, "notes_on_the_results": {"notes": ["The plasma frequency is 3.16 eV in the ab plane and 4.52 along c, with a root mean square of 3.67. On their own k-mesh, these sums have 0.77 states per eV and atom at the Fermi level.", "The resistivity times λ is 19.2 × 10⁻¹⁶ Ω m² in the ab plane and 8.22 along c, with a harmonic mean of 13.3."]}, "run_times": {"this_property": ["r²SCAN single point with band energies, 2 runs (9 atoms, 360 k-points): 18 s (bands at 48 k-points) and 20 s (bands at 126 k-points) on 4 vCPUs (AMD EPYC).", "r²SCAN single point with band energies, 8 runs (9 atoms, 360 k-points): from 14 s (bands at 288 k-points) to 23 s (bands at 920 k-points) on 16 vCPUs (AMD EPYC), summing to 2.5 min.", "BoltzTraP2, band interpolation and Boltzmann transport, 5 runs (9 atoms, 6 bands): from 4 s (48 irreducible k-points) to 44 s (1,840 irreducible k-points) on 4 vCPUs, summing to 73 s.", "Together these used 48 vCPU-minutes."]}}